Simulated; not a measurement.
{"formula": "La2RuIr3As4", "space_group": "P-4m2", "property": "Bader charges", "method": {"name": "r²SCAN, with Bader's analysis of the density", "program": "our DFT code", "known_error": "In our tests on over 100 crystals, our DFT code's and VASP's mean charges of an element differed by 0.01 e in the median, and by about 0.3 e at most, in perchlorates, where our DFT code's match a calculation with all the electrons."}, "notes": ["Sites are numbered by element in the order of the structure's list, and are given only where an element's atoms differ by 0.05 e or more.", "A Bader charge is not an oxidation state: in a salt it's usually smaller, and in an alloy it also counts how the atoms share the space.", "Our own script averages the atoms' charges, and gives any maximum of the density on a bond between two like atoms of a non-metal or metalloid to those atoms.", "Electrons between the atoms, as in an electride, count as an atom's unless the density has a maximum there.", "The values leave out spin–orbit coupling."], "structure": {"cell": {"a": 4.34, "c": 9.893}, "sites": [["La", "2g", 0, 0.5, 0.2572], ["Ru", "1a", 0, 0, 0], ["Ir", "1b", 0.5, 0.5, 0], ["Ir", "2g", 0, 0.5, 0.6169], ["As", "1c", 0.5, 0.5, 0.5], ["As", "1d", 0, 0, 0.5], ["As", "2g", 0, 0.5, 0.8681]], "relaxed_in": "r²SCAN", "starting_structure": "a calculated one from the Alexandria database"}, "values": {"mean_charges_e": {"La": 1.6, "Ru": -0.22, "Ir": -0.81, "As": -0.14}, "charges_of_unlike_sites_e": {"Ir1": -0.72, "Ir2": -0.85, "As1": -0.05, "As2": -0.05, "As3": -0.23}, "mean_basin_volumes_Å3": {"La": 20.2, "Ru": 18.2, "Ir": 20.6, "As": 16.4}}, "ground_state": {"method": "r²SCAN", "program": "our DFT code", "energy_above_hull_meV_per_atom": 1, "magnetic_order": "none"}, "run_times": {"this_property": ["Our DFT code, r²SCAN single point with Bader charges (10 atoms, 486 k-points): 49 s on 4 vCPUs (AMD EPYC)."]}}